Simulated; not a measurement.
{"material": "Pt₃Pb on SiGe(110)", "family": "metallic compounds on silicon and germanium", "design": {"semiconductor": "SiGe", "face": "(110)", "contact": "Pt3Pb"}, "name": "Pt₃Pb on SiGe(110)", "semiconductor": "SiGe", "semiconductor_face": "(110)", "contact": "Pt3Pb", "contact_structure": "relaxed from COD 1523554", "contact_space_group": "Pm-3m", "spin": "none, so any magnetic order is left out", "terminating_element": null, "segregated_element": null, "method": "Periodic cells of alternating semiconductor and contact, each with two interfaces and its own orientation of the contact, which takes the strain. The learned potential PET-MAD chose each cell's endings and arrangement. Our DFT code then relaxed all but the semiconductor's middle in r²SCAN (PAW, 480 eV). A barrier joins r²SCAN's Fermi level to the bulk's HSE06 band edges through the electrostatic potential in that middle, with spin–orbit coupling in the valence edge. It and the interface energy are means of the cell's two interfaces. The interface energy is against the bulk semiconductor and the strained contact, whose strain energy is the learned potential's, at the chemical potentials given, which are in the middle of any range that is left free, and against the pure element for any added atoms. That with no reservoir has each cell at the potentials that favour it least, of those that the two crystals allow. A relaxation has settled once its forces are under 0.12 eV/Å and the next step promises under 0.03 eV, or once they are under 0.35 eV/Å and two steps have gained under 0.03 eV.", "check_against_measurements": {"summary": "This method failed its comparison with measurements on such contacts. Against published barriers of 12 compound contacts on Si and Ge, half of them sputtered nitrides and most with one reading, it was 0.30 eV off (root mean square). The difference between two contacts was 0.36 eV off, which is worse than the 0.26 eV of predicting none, and had the right sign in only 7 of 18 pairs that differ by 0.2 eV or more. Three of the nitrides, including the worst miss, had an amorphous layer at the interface, which the calculation lacks, but it fails without them too. SiGe and interface energies are unchecked. So these values are this method's, and aren't known to be a real contact's.", "properties": {}}, "notes": ["every interface is clean and at 0 K; the search lets the outer 3 to 4 Å of each crystal mix, which for a reactive metal can take up most or all of the contact, as that may be only 11 Å thick", "the search is short and can miss the lowest arrangement, and the barriers have no image lowering or band bending", "the k-mesh is shifted to leave out the zone's centre, so states at a band's very edge aren't sampled; a negative barrier means that the Fermi level lies in the band, and its size is rough", "VASP supplied the band edges' small steps from the k-mesh to the true extrema, and the spin–orbit shift", "SiGe is an ordered crystal, which stands for the alloy with equal parts"], "caution": "Some of these results are doubtful; see the notes after them.", "electron_barrier_eV": 0.92, "hole_barrier_eV": 0.11, "hse06_band_gap_eV": 1.03, "interface_energy_J_per_m2": -2.64, "interface_energy_with_no_reservoir_J_per_m2": -2.52, "values_are": "means over the cells", "cells_without_a_result": 0, "barrier_standard_error_eV": 0.14, "barrier_standard_error_is": "from the 0.14 eV by which such a contact's cells usually scatter", "chemical_potentials_against_the_elements_eV": {"Si": 0.01, "Ge": 0.01, "Pt": -0.07, "Pb": -0.25}, "cells": [{"contact_face": "(110)", "contact_strains_percent": [-4.2, -4.2], "area_angstrom2": 43.5, "formula": "Ge26Pb8Pt31Si30", "electron_barrier_eV": 0.92, "hole_barrier_eV": 0.11, "interface_energy_J_per_m2": -2.64, "k_mesh": [4, 4, 1], "largest_force_eV_per_angstrom": 0.118, "relaxation_settled": true, "thickest_mixed_layer_angstrom": 6.1, "contact_atoms": 39, "contact_atoms_over_3.6_angstrom_from_the_semiconductors": 12, "structure_from_the_learned_potential": {"lattice_angstrom": [[3.921, 5.545, 0.0], [-3.921, 5.545, 0.0], [2.253, 1.51, 41.939]], "species": ["Pt", "Pt", "Pt", "Pt", "Pb", "Si", "Pb", "Si", "Pt", "Pt", "Si", "Si", "Pt", "Pt", "Pt", "Ge", "Pt", "Si", "Si", "Ge", "Pt", "Pt", "Ge", "Ge", "Ge", "Ge", "Si", "Si", "Si", "Si", "Ge", "Ge", "Si", "Si", "Ge", "Ge", "Si", "Si", "Ge", "Ge", "Si", "Si", "Ge", "Ge", "Si", "Si", "Ge", "Ge", "Si", "Si", "Ge", "Ge", "Si", "Si", "Ge", "Ge", "Ge", "Ge", "Si", "Si", "Si", "Si", "Ge", "Pt", "Ge", "Pt", "Pt", "Pt", "Si", "Si", "Pt", "Ge", "Ge", "Pt", "Pt", "Pt", "Si", "Si", "Pb", "Pb", "Pt", "Pt", "Pt", "Pt", "Pt", "Pb", "Pb", "Pt", "Pt", "Pt", "Pt", "Pt", "Pt", "Pb", "Pb"], "cartesian_positions_angstrom": [[2.067, 6.654, -18.042], [-1.734, 4.025, -17.977], [1.99, 3.979, -17.678], [-1.79, 6.71, -17.664], [0.073, -0.03, -16.278], [-1.742, 2.522, -16.208], [0.123, 5.422, -16.079], [1.571, 2.578, -15.811], [-0.013, 8.457, -15.35], [-0.264, 2.164, -14.396], [-2.131, 3.56, -13.864], [-0.096, 7.2, -13.355], [-2.519, 5.785, -13.221], [0.071, 4.93, -13.194], [2.006, 3.086, -13.114], [2.934, 5.396, -12.675], [1.882, 7.606, -11.926], [-1.87, 4.433, -11.338], [0.326, 3.06, -11.348], [-0.456, 8.389, -11.012], [0.035, 5.234, -10.186], [0.122, 10.688, -10.165], [-2.265, 7.087, -9.755], [2.043, 6.57, -9.582], [-0.005, 4.221, -7.942], [0.029, 9.669, -7.908], [-1.914, 2.724, -7.851], [1.932, 2.809, -7.74], [-3.914, 5.514, -5.915], [-0.003, 5.546, -5.914], [-1.968, 6.916, -5.848], [1.976, 6.92, -5.873], [-1.96, 8.317, -3.921], [-1.96, 2.772, -3.921], [0.0, 9.703, -3.921], [0.0, 4.158, -3.921], [0.0, 0.0, -1.96], [0.0, 5.545, -1.96], [-1.96, 6.931, -1.96], [1.96, 6.931, -1.96], [-1.96, 8.317, 0.0], [-1.96, 2.772, 0.0], [0.0, 9.703, 0.0], [0.0, 4.158, 0.0], [-3.921, 5.545, 1.96], [0.0, 5.545, 1.96], [-1.96, 6.931, 1.96], [1.96, 6.931, 1.96], [1.96, 2.772, 3.921], [-1.96, 2.772, 3.921], [0.0, 9.703, 3.921], [0.0, 4.158, 3.921], [-3.958, 5.551, 5.857], [0.027, 5.563, 5.883], [-1.969, 6.893, 5.875], [1.964, 6.99, 5.932], [-0.04, 9.641, 7.744], [0.035, 4.199, 7.841], [-1.988, 8.257, 7.843], [1.968, 8.324, 7.988], [3.642, 5.523, 9.619], [0.576, 5.311, 9.946], [-2.444, 7.123, 9.94], [2.027, 7.21, 10.073], [-2.643, 3.941, 11.086], [0.323, 3.308, 11.389], [-1.028, 5.84, 11.577], [2.658, 4.898, 11.696], [2.679, 7.292, 12.493], [-1.7, 7.966, 12.575], [0.494, 7.654, 13.51], [0.35, 4.771, 13.51], [0.483, 10.074, 13.578], [0.363, 2.436, 14.224], [-1.581, 6.036, 14.415], [2.388, 5.867, 14.467], [0.448, 6.682, 15.858], [0.429, 0.708, 15.88], [-1.297, 3.84, 16.298], [2.141, 3.747, 16.343], [0.455, 8.233, 17.648], [0.435, 5.39, 17.917], [-3.461, 5.388, 17.967], [2.389, 4.091, 19.458], [-1.484, 4.084, 19.466], [-1.6, 6.945, 19.216], [2.505, 6.942, 19.181], [0.464, 8.235, 20.832], [0.438, 2.743, 20.975], [0.452, 5.506, 20.85], [-3.472, 5.508, 20.93], [-1.456, 6.861, 22.37], [2.37, 6.882, 22.356], [-1.614, 4.129, 22.588], [2.48, 4.08, 22.528]]}, "structure_relaxed_in_r2scan": {"lattice_angstrom": [[3.921, 5.545, 0.0], [-3.921, 5.545, 0.0], [2.348, 1.503, 42.074]], "species": ["Pt", "Pt", "Pt", "Pt", "Pb", "Si", "Pb", "Si", "Pt", "Pt", "Si", "Si", "Pt", "Pt", "Pt", "Ge", "Pt", "Si", "Si", "Ge", "Pt", "Pt", "Ge", "Ge", "Ge", "Ge", "Si", "Si", "Si", "Si", "Ge", "Ge", "Si", "Si", "Ge", "Ge", "Si", "Si", "Ge", "Ge", "Si", "Si", "Ge", "Ge", "Si", "Si", "Ge", "Ge", "Si", "Si", "Ge", "Ge", "Si", "Si", "Ge", "Ge", "Ge", "Ge", "Si", "Si", "Si", "Si", "Ge", "Pt", "Ge", "Pt", "Pt", "Pt", "Si", "Si", "Pt", "Ge", "Ge", "Pt", "Pt", "Pt", "Si", "Si", "Pb", "Pb", "Pt", "Pt", "Pt", "Pt", "Pt", "Pb", "Pb", "Pt", "Pt", "Pt", "Pt", "Pt", "Pt", "Pb", "Pb"], "cartesian_positions_angstrom": [[1.907, 6.685, -18.033], [-1.746, 4.028, -18.045], [1.89, 3.974, -17.744], [-1.82, 6.699, -17.838], [0.016, -0.006, -16.542], [-1.848, 2.591, -16.228], [0.046, 5.436, -16.126], [1.686, 2.51, -15.921], [-0.016, 8.689, -15.181], [-0.206, 2.142, -14.529], [-1.948, 3.616, -13.899], [-0.042, 7.267, -13.31], [-2.441, 5.855, -13.451], [0.1, 4.984, -13.177], [2.03, 3.157, -13.015], [3.052, 5.44, -12.675], [2.06, 7.678, -11.981], [-1.894, 4.556, -11.492], [0.388, 3.152, -11.242], [-0.42, 8.347, -10.968], [-0.087, 5.27, -10.134], [0.147, 10.631, -10.142], [-2.216, 7.039, -9.677], [2.031, 6.556, -9.674], [-0.018, 4.215, -7.903], [0.022, 9.659, -7.856], [-1.916, 2.693, -7.866], [1.927, 2.808, -7.706], [-3.911, 5.525, -5.889], [-0.008, 5.553, -5.892], [-1.969, 6.916, -5.821], [1.972, 6.912, -5.862], [-1.96, 8.317, -3.921], [-1.96, 2.772, -3.921], [0.0, 9.703, -3.921], [0.0, 4.158, -3.921], [0.0, 0.0, -1.96], [0.0, 5.545, -1.96], [-1.96, 6.931, -1.96], [1.96, 6.931, -1.96], [-1.96, 8.317, 0.0], [-1.96, 2.772, 0.0], [0.0, 9.703, 0.0], [0.0, 4.158, 0.0], [-3.921, 5.545, 1.96], [0.0, 5.545, 1.96], [-1.96, 6.931, 1.96], [1.96, 6.931, 1.96], [1.96, 2.772, 3.921], [-1.96, 2.772, 3.921], [0.0, 9.703, 3.921], [0.0, 4.158, 3.921], [-3.956, 5.532, 5.86], [0.001, 5.552, 5.852], [-1.979, 6.891, 5.857], [1.952, 6.952, 5.906], [-0.034, 9.634, 7.765], [-0.025, 4.159, 7.792], [-2.002, 8.276, 7.796], [1.933, 8.261, 7.948], [3.765, 5.429, 9.722], [0.501, 5.333, 9.832], [-2.422, 7.163, 9.909], [2.031, 7.096, 9.994], [-2.471, 3.864, 11.041], [0.364, 3.382, 11.332], [-0.988, 5.875, 11.57], [2.758, 4.988, 11.868], [2.831, 7.321, 12.466], [-1.774, 7.942, 12.521], [0.586, 7.962, 12.977], [0.455, 4.908, 13.45], [0.576, 10.284, 13.695], [0.384, 2.573, 14.244], [-1.411, 6.276, 14.404], [2.306, 6.128, 14.553], [0.431, 6.614, 15.97], [0.51, 0.784, 15.849], [-1.264, 3.898, 16.292], [2.213, 3.846, 16.334], [0.497, 8.251, 17.632], [0.462, 5.354, 18.038], [-3.426, 5.411, 17.924], [2.454, 4.106, 19.526], [-1.49, 4.091, 19.522], [-1.588, 6.978, 19.177], [2.552, 6.962, 19.144], [0.496, 8.264, 20.88], [0.455, 2.763, 21.024], [0.467, 5.541, 20.87], [-3.441, 5.544, 20.958], [-1.447, 6.906, 22.381], [2.41, 6.906, 22.358], [-1.569, 4.178, 22.592], [2.481, 4.107, 22.53]]}}], "notes_on_the_results": {"notes": ["at hole barriers under 0.13 eV the Fermi level is inside r²SCAN's own valence band, whose holes may hold the barrier up", "in its cell the two crystals have mixed, so the interface isn't abrupt: the barrier there is that of the mixed layer found, and not of the contact's own crystal and face, and the interface energy includes the heat of that reaction, as far as this thin cell and short search let it go", "the search could add or remove atoms at the chemical potentials given, as if from a reservoir, and the interface energy includes what that gained; had the two crystals been their only source, with pure elements left over, the same cells would give −2.52 J/m², or less if those elements reacted in turn"]}, "run_times": ["structure search with the learned potential PET-MAD, 5 runs (90 to 148 atoms): 372 to 801 s each on 16 vCPUs (AMD EPYC, Intel Xeon).", "r²SCAN relaxation in our DFT code (95 atoms): 168 s on 16 vCPUs (AMD EPYC).", "r²SCAN single point in our DFT code (95 atoms): 215 s on 16 vCPUs (AMD EPYC)."]}